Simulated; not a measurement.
{"formula": "SrCaInGa", "space_group": "F-43m", "property": "optical response and colour of a metal", "method": {"name": "r²SCAN", "program": "dft", "known_error": "In our tests on 21 metals, its reflectance near 633 nm missed the measured one by 4 percentage points in the median, but by 19 to 28 in copper, TiN and AuAl₂, and in an earlier test by 38 in VN."}, "notes": ["The spectrum is that of independent particles, without local fields or spin–orbit coupling. The free electrons' damping isn't calculated, but taken as 0.1 eV. The transitions between bands are smeared by 0.1 eV, and their lifetimes, which would smooth peaks and dips, are left out.", "A reflectance is a flat surface's at normal incidence, and the colour is that of its mirror reflection in daylight. They and ε are means over polarisations. The film is free-standing and has that mean ε, and the sunlight is AM1.5G. The sphere is far smaller than the wavelength, and a value for a range is a mean over photon energy. The dip is the lowest clear local minimum from 390 to 750 nm, and its place is only rough.", "The lowest plasmon is taken as the first energy at which ε₁ rises through zero with an ε₂ under 2, or under 5 if that zero is sharp. The strongest peak of energy loss can lie far higher. Over 8 eV ε₁ often grazes zero, so the plasmon can be many eV wide, and another zero could have counted. Its energy hasn't been tested against measurement."], "structure": {"cell": {"a": 7.735}, "sites": [["Sr", "4a", 0, 0, 0], ["Ca", "4b", 0.5, 0.5, 0.5], ["In", "4c", 0.25, 0.25, 0.25], ["Ga", "4d", 0.75, 0.75, 0.75]], "relaxed_in": "r²SCAN", "starting_structure": "a calculated one from the Alexandria database"}, "values": {"unscreened_plasma_energy_of_free_electrons_eV": 5.15, "lowest_plasmon_eV": 10.59, "interband_onset_eV": null, "reflectance_percent": {"450 nm": 59, "550 nm": 54, "633 nm": 71, "650 nm": 72}, "permittivity_at_633_nm": {"ε1": -11, "ε2": 9.3}, "dip_in_reflectance": {"wavelength_nm": 520, "reflectance_percent": 48}, "interband_ε2": {"0.5 eV": 29, "0.75 eV": 17, "1 eV": 14, "1.25 eV": 19, "1.5 eV": 17, "2 eV": 8.3, "3 eV": 6.8, "5 eV": 4.7}, "plasmonic_quality_−ε1/ε2_at_633_nm": 1.2, "colour_CIELAB": {"L*": 81, "a*": 13, "b*": 0, "C*": 13}, "sunlight_absorbed_by_an_opaque_piece_percent": 31, "daylight_through_a_10_nm_film_percent": 43, "absorption_of_a_small_sphere_in_water_um2_per_um3": {"400 to 700 nm": 27, "700 to 1350 nm": 5.7}, "mean_interband_ε2_from_800_to_2500_nm": 18}, "ground_state": {"method": "r²SCAN", "program": "dft", "energy_above_hull_meV_per_atom": 80, "magnetic_order": "none"}, "notes_on_the_results": {"notes": ["With the transitions between bands, the lowest plasmon lies at 10.59 eV, where the mean ε₁ rises through zero and ε₂, with the free electrons' part, is 0.29.", "Up to 8 eV, the mean ε₂ of the transitions between bands has local peaks of 18 at 1.3 eV, 11 at 2.6 eV and 5.5 at 5.2 eV. It is already over 1 at 0.3 eV, the lowest energy that is looked at, so no onset is given. A clear window, in which it stays under 1 just above the plasmon, is looked for only where the plasmon lies under 5 eV.", "Between 0.5 and 5 eV, a small sphere of it in water absorbs with its most prominent peak at 3.90 eV, where its cross-section for each volume is 102 μm² per μm³ and ε is −2.4 + 3.8i. The sphere's plasmon needs ε₁ near −3.5 and a small ε₂."]}, "run_times": {"this_property": ["r²SCAN single point with independent-particle optics (4 atoms, 8×8×8 k-mesh, 66 bands, k·p interpolation between the k-points): 27 s on 4 vCPUs (Intel Xeon)."]}}